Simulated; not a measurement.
{"formula": "AgAlS2", "space_group": "I-42d", "property": "an insulator's quasiparticle gap, with spin–orbit coupling", "method": {"name": "G₀W₀ with spin–orbit coupling, starting from the crystal as relaxed in r²SCAN", "program": "dft", "run_in": "G₀W₀ with spin–orbit coupling", "as_run": ["G₀W₀ from r²SCAN, by the DFT code, on the structure that r²SCAN relaxed in the DFT code, with the screening's full dependence on frequency and without phonons. Each band edge is then moved as spin–orbit coupling moves it in r²SCAN."], "by_quantity": ["band gap, least direct gap: G₀W₀ from r²SCAN, plus r²SCAN's shift by spin–orbit coupling"], "in_general": "One step of many-body perturbation theory corrects the band edges, usually r²SCAN's. With elements beyond Ni, each then moves as spin–orbit coupling moves it in r²SCAN. Excitons and phonons are left out. On 23 heavy-atom crystals it missed measured gaps by 0.2 eV on average and 0.9 at worst, mostly too wide. Beyond those, CsF's was 0.8 too narrow. Those tests extrapolated the basis, where this calculation takes the DFT code's correction for it, and their errors needn't hold where compact d or f levels form a band edge. The DFT code calculates the quasiparticle levels, and r²SCAN's with and without the coupling. Our own scripts extrapolate the first in k-points, apply the DFT code's correction for the incomplete basis, interpolate them onto the crystal's denser bands, and add the coupling's effect.", "caveats": ["No parameter was fitted to measurement, but r²SCAN is G₀W₀'s usual start here because it came nearest to measured gaps in tests, which may have included this crystal."]}, "notes": ["G₀W₀ from r²SCAN, by the DFT code, on the structure that r²SCAN relaxed in the DFT code, with the screening's full dependence on frequency and without phonons. Each band edge is then moved as spin–orbit coupling moves it in r²SCAN."], "caution": "Some of these results are doubtful; see the notes after them.", "values": {"band_gap_by_G₀W₀_plus_r²SCAN's_shift_by_spin–orbit_coupling_in_eV": 3.64, "least_direct_gap_by_G₀W₀_plus_r²SCAN's_shift_by_spin–orbit_coupling_in_eV": 3.64, "excess_of_the_least_direct_gap_over_the_band_gap_by_G₀W₀_plus_r²SCAN's_shift_by_spin–orbit_coupling_in_eV": 0}, "structure": {"cell": {"a": 5.732, "c": 10.34}, "sites": [["Ag", "4a", 0, 0, 0], ["Al", "4b", 0, 0, 0.5], ["S", "8d", 0.2953, 0.25, 0.125]], "relaxed_in": "r²SCAN", "starting_structure": "a measured one from the Crystallography Open Database"}, "notes_on_the_results": {"notes": ["Band gap in G₀W₀, with spin–orbit coupling: 3.64 eV, direct, at Γ. Other k-points, in another valley or along a flat band, lie so near an edge in energy that whether the gap is direct is too close to tell. Taken at face value, the valence band is about as high at a point near k = (0.57, 0, 0) as at Γ. Here k is in the reciprocal axes of the conventional cell. Without the coupling the band gap is 3.65 eV. The steps and the error that follow are of that gap.", "In r²SCAN, G₀W₀'s two edge states lie 2.52 eV apart. With bare exact exchange in place of r²SCAN's exchange and correlation they would lie 10.0 eV apart, so screening takes back 6.3 eV. The quasiparticles' weights Z are 0.77 at the top and 0.81 at the bottom.", "Convergence: 32 k-points, with the screening and the empty bands cut off at 100 eV, give an unconverged 3.25 eV between the final edge states. Extrapolating the mesh, from 16 and 32 points, changes that by +0.02 eV. The DFT code's own correction for the incomplete basis, taken from two further runs on that finer mesh, one without it and one with it and with the program's own choice of bands and screening cutoff, changes those states' separation by +0.38 eV. The numerical error is about ±0.25 eV, mostly from the basis. That error's share from the basis isn't measured for this crystal, but is taken as 40% of the correction, and at least 0.25 eV.", "The compact d levels of Ag converge very slowly with the basis in GW, so where they form a band edge, the gap rests on the DFT code's correction for that basis, and may be off by a few tenths of an eV."], "on_the_method": {"caveats": ["The compact d levels of Ag converge very slowly with the basis in GW, so where they form a band edge, the gap rests on the DFT code's correction for that basis, and may be off by a few tenths of an eV.", "The numerical error is about ±0.25 eV, mostly from the basis. That error's share from the basis isn't measured for this crystal, but is taken as 40% of the correction, and at least 0.25 eV."], "uncertainty_of_the_calculation": {"band gap": "0.25 eV"}}}, "run_times": {"this_calculation": ["G₀W₀@r²SCAN quasiparticle energies with their ground state, 2 runs (8 atoms, 420 bands, 100 eV screening cutoff): 15 s (16 k-points) and 26 s (32 k-points) on 4 vCPUs (Intel Xeon).", "G₀W₀@r²SCAN quasiparticle energies without the basis correction, with their ground state (8 atoms, 32 k-points, 420 bands, 100 eV screening cutoff): 32 s on 4 vCPUs (Intel Xeon).", "G₀W₀@r²SCAN quasiparticle energies with the basis correction, with their ground state (8 atoms, 32 k-points, 257 bands, 101 eV screening cutoff): 1.9 min on 4 vCPUs (Intel Xeon).", "r²SCAN single point with band energies, 2 runs (8 atoms, 75 k-points): 6 s (bands at 1 k-point) and 7 s (bands at 5 k-points) on 4 vCPUs (Intel Xeon).", "r²SCAN+SOC single point with band energies (8 atoms, 75 k-points, with a search for the band edges over many further k-points): 9 s on 16 vCPUs (AMD EPYC).", "Together these used 16 vCPU-minutes."]}}